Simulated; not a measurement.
{"formula": "Rb2Bi2PaS6", "space_group": "C2/m", "property": "band gap", "method": {"name": "HSE06, without phonons or spin–orbit coupling", "program": "dft", "known_error": "We have no test on such magnets, and in our tests on four magnetic dioxides of actinides HSE06 missed the measured gap by 0.3 eV on average."}, "notes": ["The least direct gap is taken within one spin.", "Spin–orbit coupling, which is left out, may narrow this gap.", "In our tests on 266 insulators with bismuth, it took 0.45 eV off the gap in the median, and up to 1.7.", "HSE06 with spin–orbit coupling isn't set up here for magnets.", "Coordinates of k are in the reciprocal axes of the conventional cell.", "The remaining notes are on the crystal's structure and ground state.", "Few compounds of Pa have been made, so a missing competing phase is likelier than usual.", "A partly filled 5f shell has several states in r²SCAN, and a calculation can end in one that is up to 0.1 eV per atom above the lowest, with another gap and another ranking of the magnetic orders.", "r²SCAN puts the filled 5f levels of protactinium too high and the empty ones too low, so the real gap may be much wider than r²SCAN's.", "The ground state's two gaps alone don't show whether spin–orbit coupling has inverted the bands.", "r²SCAN+rVV10 can choose the wrong magnetic order, or give one to a crystal that really has none."], "caution": "The crystal's structure or ground state is in some doubt; see the notes after the results.", "structure": {"cell": {"a": 7.082, "b": 12.25, "c": 8.138, "beta": 107.43}, "sites": [["Rb", "4g", 0, 0.1704, 0], ["Bi", "4h", 0, 0.3328, 0.5], ["Pa", "2c", 0, 0, 0.5], ["S", "4i", 0.2548, 0, 0.3045], ["S", "8j", 0.2288, 0.1633, 0.6951]], "relaxed_in": "r²SCAN+rVV10", "starting_structure": "a calculated one from the Alexandria database"}, "values": {"band_gap_eV": 2.05, "gap_type": "between opposite spins", "valence_top_at": "zone-boundary point k = (0, 1, 0)", "conduction_bottom_at": "zone-boundary point k = (0, 0, 0.5)", "least_direct_gap_eV": 2.12, "least_direct_gap_at": "Γ", "band_gap_with_spin_orbit_eV": null}, "ground_state": {"method": "r²SCAN+rVV10", "program": "dft", "energy_above_hull_meV_per_atom": 28, "band_gap_eV": 0.79, "band_gap_with_spin_orbit_eV": 0.11, "magnetic_order": "ferromagnetic", "kind_of_order_is_decided_in_this_method": false}, "notes_on_the_results": {"notes": ["The valence top is in the majority spin, and the conduction bottom in the other.", "The remaining notes are on the crystal's structure and ground state.", "The ground state's moments on protactinium are the spins alone, without the orbital moments that spin–orbit coupling brings. The real moments on protactinium, and their order, may be quite different, or they may vanish.", "The magnetic order is undecided, since the lowest states are too close to rank with confidence. The spins lie 7.1 Å or more apart and hardly couple, so they would be paramagnetic at all but the lowest temperatures."]}, "run_times": {"this_property": ["HSE06 single point with band energies, 2 runs (11 atoms, 3×3×3 k-mesh, bands at 8 k-points, spin-polarised): 2.7 to 5.7 min each on 16 vCPUs.", "PBEsol+U single point, 2 runs (11 atoms, 8 k-points, spin-polarised): 13 to 23 s each on 4 vCPUs (Intel Xeon).", "PBEsol+U search for the lowest filling of the orbitals (11 atoms, 8 k-points, spin-polarised, light settings): 22 s on 4 vCPUs (Intel Xeon).", "Together these used 2.3 vCPU-hours."]}}